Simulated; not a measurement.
{"formula": "Ca2LaPt9", "space_group": "R-3m", "property": "electric field gradients and quadrupole couplings", "method": {"name": "r²SCAN", "program": "dft", "known_error": "These runs use's own PAW data, which differ from the ground state's."}, "notes": ["The gradients are for atoms at rest. Vzz is the tensor's principal value of largest size. A coupling is the size of eQVzz/h, for the isotope's tabulated quadrupole moment Q (Stone, IAEA, INDC(NDS)-0833, 2021). A site's number counts its element's sites in the structure's order.", "Spin–orbit coupling is left out, which can move the gradients at and beside Pt. In our tests it moved some heavy elements' by next to nothing, and Bi's in Bi₂Se₃ by over half."], "caution": "Some of these results are doubtful; see the notes after them.", "structure": {"cell": {"a": 5.4, "c": 26.542}, "sites": [["Ca", "6c", 0, 0, 0.1425], ["La", "3a", 0, 0, 0], ["Pt", "3b", 0, 0, 0.5], ["Pt", "6c", 0, 0, 0.3326], ["Pt", "18h", 0.1653, 0.8347, 0.2486]], "relaxed_in": "r²SCAN", "starting_structure": "a calculated one from the Open Quantum Materials Database"}, "values": {"sites": {"Ca": {"Vzz_1e21_V_per_m2": 0.14, "asymmetry": 0.0, "isotope": "43Ca", "quadrupole_coupling_size_MHz": 0.142, "highest_NQR_line_MHz": 0.03}, "La": {"Vzz_1e21_V_per_m2": 15.7, "asymmetry": 0.0, "isotope": "139La", "quadrupole_coupling_size_MHz": 78.1, "highest_NQR_line_MHz": 16.7}, "Pt1": {"Vzz_1e21_V_per_m2": -21.3, "asymmetry": 0.0, "Vzz_axis": "along c"}, "Pt2": {"Vzz_1e21_V_per_m2": -17.7, "asymmetry": 0.0, "Vzz_axis": "along c"}, "Pt3": {"Vzz_1e21_V_per_m2": -21.0, "asymmetry": 0.68, "Vzz_axis": "at 32° to its shortest bond (to Pt)"}}}, "ground_state": {"method": "r²SCAN", "program": "dft", "energy_above_hull_meV_per_atom": 1, "magnetic_order": "none"}, "notes_on_the_results": {"notes": ["By Löwdin's projections in the DFT code, Pt1's d orbitals hold 8.97 electrons, and dxy + dx²−y² − (dxz + dyz)/2 − dz² is +0.22, with z along the axis of Vzz; Pt2's d orbitals hold 9.03 electrons, and dxy + dx²−y² − (dxz + dyz)/2 − dz² is +0.16, with z along the axis of Vzz; Pt3's d orbitals hold 9.00 electrons, and dxy + dx²−y² − (dxz + dyz)/2 − dz² is +0.17, with z along the axis of Vzz. These counts move charge from anions to cations, so they compare only between sites with like neighbours, and to about 0.03 electron. A positive imbalance makes Vzz more positive, but uneven p orbitals, which aren't counted, often outweigh it.", "The gradient at Pt1, Pt2 and Pt3 is what is left of large parts that cancel.", "At Ca and La, a coarser mesh of k-points may change the gradient by up to a quarter, or by 0.04 × 10²¹ V/m² where it is small.", "We haven't compared a gradient at Pt1, Pt2 and Pt3 with measurement, so the known error doesn't cover it."]}, "run_times": {"this_property": ["r²SCAN single point with electric field gradients (12 atoms, 864 k-points): 77 s on 4 vCPUs (Intel Xeon).", "r²SCAN single point with electric field gradients on a coarser k-mesh as a check (12 atoms, 500 k-points): 48 s on 4 vCPUs (Intel Xeon).", "r²SCAN single point (12 atoms, 500 k-points): 38 s on 4 vCPUs (AMD EPYC).", "Together these used 11 vCPU-minutes."]}}